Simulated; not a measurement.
{"formula": "Cu3Mn3O8", "space_group": "R-3m", "property": "band gap", "method": {"name": "HSE06, without phonons or spin–orbit coupling", "program": "dft", "known_error": "In our tests on 44 magnetic insulators of 3d metals, HSE06 missed the measured gap, mostly an edge of absorption, by 0.7 eV on average, and was usually too wide."}, "notes": ["The least direct gap is taken within one spin.", "HSE06's band edges were sought on its k-mesh, at points where the ground state's bands lie at or near their edges, and where its own levels pointed to a narrower gap. So a place that symmetry doesn't fix is usually taken from those bands, and is only rough.", "HSE06 can hold up moments and open a false gap in a compound that is really a metal, as many with one d electron or a mixed valence are.", "Coordinates of k are in the reciprocal axes of the conventional cell.", "The remaining notes are on the crystal's structure and ground state.", "r²SCAN binds monovalent Cu in oxides too weakly against divalent Cu and the metal, by about 0.1 eV for each Cu atom in our test against measurement. So it makes Cu₂O unstable against CuO and Cu, though the real one is stable.", "r²SCAN+U can choose the wrong magnetic order, or give one to a crystal that really has none."], "caution": "Some of these results are doubtful; see the notes after them.", "values": {"band_gap_eV": 0.32, "gap_type": "indirect", "valence_top_at": "near k = (0, 0.2, 0.4)", "conduction_bottom_at": "zone-boundary point k = (0, 0, 1.5)", "least_direct_gap_eV": 0.4, "least_direct_gap_at": "near k = (0, 0.38, 0.87)", "sizes_of_the_largest_moments_within_atomic_spheres_μB": {"Mn": 2.98, "Cu": 0.75, "O": 0.15}}, "structure": {"cell": {"a": 5.887, "c": 14.358}, "sites": [["Cu", "3a", 0, 0, 0], ["Cu", "6c", 0, 0, 0.378], ["Mn", "9d", 0.5, 0, 0.5], ["O", "6c", 0, 0, 0.2408], ["O", "18h", 0.1515, 0.8485, 0.0925]], "relaxed_in": "r²SCAN+U (U = 1.7 eV on Mn)", "starting_structure": "a calculated one from the Materials Project"}, "ground_state": {"method": "r²SCAN+U", "program": "dft", "energy_above_hull_meV_per_atom": 26, "band_gap_eV": 0.0, "magnetic_order": "ferrimagnetic"}, "notes_on_the_results": {"notes": ["Those differ slightly, which adds to the error of any difference between the runs, and can by itself fail a check.", "Both edges belong to the majority spin.", "HSE06's state is the lower of two that were found with the d or f orbitals filled differently, by 26 meV per atom.", "The remaining notes are on the crystal's structure and ground state.", "The crystal comes out as a metal with its U, which suits insulators: a U favours moments, and an order of charges or orbitals that would open a gap can be missed."]}, "run_times": {"this_property": ["HSE06 single point with band energies (14 atoms, 5×5×5 k-mesh, bands at 8 k-points, spin-polarised): 7.8 min on 16 vCPUs (Intel Xeon).", "PBEsol+U single point (14 atoms, 16 k-points, spin-polarised): 7 s on 4 vCPUs (Intel Xeon).", "PBEsol+U search for the lowest filling of the orbitals (14 atoms, 16 k-points, spin-polarised, light settings): 2.1 min on 4 vCPUs (Intel Xeon).", "PBEsol+U single point, 5 runs (14 atoms, 16 k-points, spin-polarised): 9 to 22 s each on 4 vCPUs (Intel Xeon), summing to 86 s.", "HSE06 single point with band energies, 4 runs (14 atoms, 5×5×5 k-mesh, spin-polarised): from 79 s (bands at 8 k-points) to 2.1 min (bands at 15 k-points) on 16 vCPUs (AMD EPYC), summing to 6.9 min.", "Together these used 4.2 vCPU-hours."]}}